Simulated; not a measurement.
{"material": "amorphous Sb₂₄Te₇₆", "family": "infrared chalcogenide glasses", "design": {"base": "Te", "second": "Sb", "second_percent": 24, "third": null, "third_percent": 0, "fourth": null, "fourth_percent": 0}, "nominal_atomic_percent": {"Sb": 24.0, "Te": 76.0}, "method": "One cell of this glass, which learned potentials quenched from the melt and DFT then relaxed. One cell's values scatter about the glass's. The melts were cooled under a load, which was chosen to bring six trial glasses near their measured densities. So fast a quench leaves more disorder than a real glass has, and the composition may really crystallise or unmix. VASP then calculated the cells in r²SCAN+rVV10 at one k-point, without spin. A cell counts as relaxed if no force is over 0.15 eV/Å. A learned potential proposes how the ions follow a strain or a field, and directions in which it slides are pinned. That can leave one cell's modulus a fifth too high. The moduli are Voigt's averages, an upper bound. Neighbours are counted within 0.4 Å of the sum of their covalent radii but not across four-membered rings, and their means are over the atoms. The mean bond length averages each kind of bond's median. The formation energy is from the elements' crystals and molecules, whose runs had their own cutoff and k-meshes, with no correction. The electrons' responses are plain r²SCAN's. The spectrum is of independent electrons on a finer mesh, with the empty bands raised by HSE06's shift. Tauc's line is fitted where α is 100,000 to 400,000 per cm. The index is at 1550 nm, from that spectrum alone. The index leaves out the defects' absorption, below the Tauc gap or under 0.25 eV in r²SCAN. A nearly gapless cell's index can be a fifth from the others'.", "check_against_measurements": {"summary": "Against measurements on chalcogenide films and glasses, this method's mean error, and its root-mean-square error in a change, were: density 3% low and 4% (32 cases, and 1 with no value); Young's modulus 14% low and 20% (32 cases); index 7% high and 11% (18 cases); dielectric constant κ 4% high and 24% (8 cases, and 2 with no value); Tauc gap 22% low and 29% (27 cases). Over amorphous materials of all sorts, they were 1% high and 2% for 50 bond lengths, and 1% high and 13% for 53 coordination numbers. Between like materials the Tauc gap did no better than predicting no change. There were too few cases to judge dielectric constant κ. No formation energy or thermal conductivity was compared.", "properties": {"density": {"bar": "met", "least_change_taken_as_resolved": "10%"}, "Young's modulus": {"bar": "missed, with an error in a change of 20%, against a bar of 13% and 44% for predicting no change", "least_change_taken_as_resolved": "22%"}, "refractive index": {"bar": "missed, with an error in a change of 11%, against a bar of 3.5% and 22% for predicting no change", "least_change_taken_as_resolved": "13%"}, "mean bond length": {"bar": "missed, with an error in a change of 2.7% among films, against a bar of 2% and 22% for predicting no change", "least_change_taken_as_resolved": "4%"}, "mean coordination number": {"bar": "missed, with an error in a change of 13% (15% among films), against a bar of 10% and 69% for predicting no change", "least_change_taken_as_resolved": "17%"}}, "failed": {"Tauc gap, between like materials": "an error in a change of 29%, against a bar of 9% and 24% for predicting no change"}}, "atoms_in_the_cell": {"Sb": 24, "Te": 76}, "density_g_per_cm3": 5.853, "youngs_modulus_gpa": 20.69, "mean_coordination": 2.54, "mean_bond_length_angstrom": 2.903, "formation_energy_ev_per_atom": 0.045, "bulk_modulus_gpa": 17.124, "shear_modulus_gpa": 7.966, "failures": [], "structure_from_the_learned_potential": {"cubic_cell_side_angstrom": 15.054, "positions_angstrom": {"Sb": [[6.262, 12.539, 10.721], [3.358, 5.524, 2.861], [4.1, 7.089, 11.581], [7.949, 3.146, 12.398], [12.486, 3.184, 13.591], [14.682, 9.273, 3.07], [13.477, 0.25, 10.617], [6.34, 3.546, 8.53], [13.323, 8.096, 7.001], [7.378, 11.848, 7.075], [10.571, 13.565, 5.021], [3.158, 1.856, 10.658], [12.475, 7.631, 11.081], [10.115, 5.294, 8.519], [6.786, 7.845, 8.028], [4.786, 1.134, 14.879], [13.286, 12.899, 1.906], [11.593, 10.887, 12.191], [4.665, 14.624, 7.525], [2.635, 3.457, 6.55], [11.888, 4.622, 2.714], [10.488, 0.909, 1.807], [0.743, 0.89, 14.198], [1.814, 12.195, 4.561]], "Te": [[1.343, 14.275, 2.111], [15.045, 6.757, 1.717], [6.174, 5.948, 15.007], [0.11, 11.91, 12.093], [8.791, 9.758, 0.424], [4.212, 3.467, 12.923], [14.506, 5.44, 4.129], [11.713, 4.933, 10.783], [14.71, 13.993, 5.954], [7.126, 10.59, 2.586], [0.721, 13.713, 10.029], [7.927, 14.835, 5.217], [9.275, 3.749, 1.498], [5.22, 2.319, 5.717], [6.691, 8.074, 12.218], [11.372, 1.853, 4.539], [13.28, 1.724, 8.119], [12.152, 8.618, 4.34], [5.713, 9.572, 5.835], [9.522, 12.797, 12.158], [2.079, 0.725, 7.758], [3.066, 7.174, 14.576], [7.688, 0.531, 2.468], [12.526, 5.005, 6.703], [3.613, 0.863, 3.722], [1.99, 3.588, 14.606], [14.829, 4.089, 8.231], [9.041, 7.172, 1.431], [11.912, 7.037, 1.154], [13.538, 13.721, 13.527], [5.485, 13.574, 1.348], [4.114, 8.013, 8.786], [3.183, 14.606, 13.118], [4.447, 13.092, 5.041], [1.482, 9.398, 13.892], [11.086, 0.712, 13.766], [9.976, 1.733, 10.994], [14.416, 0.75, 3.881], [8.958, 3.295, 4.867], [5.425, 10.955, 12.972], [13.827, 2.859, 0.998], [3.816, 6.27, 5.638], [6.569, 5.605, 6.059], [9.714, 10.984, 5.799], [3.029, 12.31, 0.572], [13.474, 10.392, 0.669], [7.484, 8.226, 4.073], [5.939, 1.208, 10.242], [10.418, 12.992, 2.046], [9.919, 4.679, 13.954], [11.429, 11.037, 9.209], [3.942, 12.344, 9.156], [7.647, 12.505, 14.279], [5.767, 4.296, 2.181], [9.238, 2.571, 8.275], [2.89, 10.205, 2.512], [11.401, 14.127, 7.984], [10.13, 8.553, 12.635], [0.232, 7.921, 9.687], [13.907, 6.395, 13.364], [3.458, 4.358, 9.242], [7.494, 0.853, 14.029], [1.927, 3.132, 3.448], [13.313, 11.838, 4.661], [4.995, 8.556, 1.102], [10.738, 8.373, 8.551], [1.891, 10.288, 6.779], [7.75, 10.421, 9.525], [0.0, 2.292, 11.801], [10.197, 5.859, 4.829], [0.874, 5.881, 11.496], [14.186, 10.758, 8.064], [8.682, 14.299, 8.443], [7.432, 5.773, 10.311], [2.954, 9.708, 11.531], [0.982, 7.852, 5.557]]}}, "structure_relaxed_by_dft": {"cubic_cell_side_angstrom": 15.298, "positions_angstrom": {"Sb": [[6.732, 12.982, 10.614], [3.531, 5.758, 3.022], [4.281, 7.587, 11.719], [7.916, 3.322, 12.537], [12.781, 3.234, 13.506], [14.919, 9.463, 3.227], [12.985, 15.17, 11.424], [6.392, 3.824, 8.58], [13.786, 8.018, 7.188], [7.171, 12.002, 6.955], [10.66, 13.656, 5.157], [3.382, 2.276, 11.079], [12.827, 7.641, 11.167], [10.049, 5.584, 8.658], [6.935, 8.107, 7.965], [4.854, 1.46, 15.076], [13.512, 13.14, 2.205], [11.746, 10.984, 12.869], [4.862, 15.08, 7.654], [2.583, 3.28, 6.919], [11.976, 4.834, 2.677], [10.699, 0.713, 1.942], [0.798, 0.889, 14.344], [1.875, 12.598, 4.612]], "Te": [[1.524, 14.767, 2.05], [15.033, 7.046, 1.566], [6.578, 5.935, 0.124], [0.566, 12.496, 13.127], [8.754, 9.835, 0.331], [4.244, 3.856, 13.452], [14.568, 5.571, 4.292], [11.931, 5.008, 10.639], [15.209, 14.185, 6.075], [7.037, 10.783, 2.408], [14.918, 13.215, 10.648], [8.214, 0.043, 5.08], [9.671, 3.701, 1.303], [5.24, 2.391, 5.837], [6.713, 8.838, 12.579], [12.064, 2.02, 4.919], [12.694, 0.381, 8.546], [12.399, 9.11, 4.51], [5.739, 9.72, 5.817], [9.747, 12.88, 12.252], [2.309, 0.741, 8.386], [2.957, 7.359, 14.734], [7.843, 0.585, 2.278], [13.131, 4.311, 6.624], [3.566, 1.079, 3.762], [1.615, 3.575, 14.844], [14.963, 3.268, 8.304], [8.813, 7.252, 1.425], [12.3, 7.07, 0.961], [13.337, 13.995, 14.353], [5.627, 13.9, 1.311], [4.364, 8.525, 8.948], [3.439, 15.129, 13.195], [4.499, 13.61, 5.135], [1.259, 9.447, 13.91], [11.074, 0.538, 14.46], [9.878, 1.89, 11.071], [14.742, 0.919, 4.257], [9.323, 3.312, 5.118], [5.575, 11.372, 12.978], [14.142, 2.804, 0.682], [3.881, 6.269, 5.835], [6.708, 5.787, 6.174], [9.503, 11.143, 5.549], [3.057, 12.829, 0.568], [13.843, 10.695, 0.901], [7.415, 8.36, 3.842], [6.064, 1.554, 10.567], [10.661, 13.092, 2.172], [10.21, 4.726, 14.087], [12.72, 11.077, 10.117], [4.418, 12.557, 9.065], [7.864, 12.676, 14.336], [5.903, 4.388, 2.317], [9.413, 2.762, 8.359], [2.934, 10.504, 2.327], [10.8, 13.651, 8.321], [10.429, 8.519, 12.812], [0.311, 7.635, 9.691], [14.211, 5.949, 13.367], [3.61, 4.68, 9.309], [7.533, 1.088, 14.226], [1.99, 3.416, 3.561], [13.512, 11.844, 4.984], [4.781, 9.081, 0.876], [11.371, 8.784, 8.743], [2.195, 10.502, 6.604], [8.096, 10.835, 9.39], [15.034, 1.829, 11.753], [10.358, 5.928, 4.756], [0.864, 5.443, 11.425], [15.132, 10.451, 8.046], [8.237, 14.842, 8.295], [7.679, 5.922, 10.279], [2.84, 10.03, 11.649], [1.067, 7.413, 5.45]]}}, "run_times": ["melt and quench on a learned NEP in LAMMPS, and an anneal on PET-MAD-S 1.6, 6 runs (100 atoms): 1,044 to 1,622 s each on 4 vCPUs (AMD EPYC).", "r²SCAN+rVV10 relaxation in VASP, 5 runs (100 atoms): 1,439 to 3,147 s each on 16 vCPUs (AMD EPYC, Intel Xeon).", "a step, with no result, 3 runs: 70 to 155 s each on 16 vCPUs (AMD EPYC, Intel Xeon).", "r²SCAN+rVV10 elastic constants in VASP, 5 runs (100 atoms): 1,334 to 3,059 s each on 16 vCPUs (AMD EPYC, Intel Xeon).", "HSE06 levels in VASP, 3 runs (100 atoms): 219 to 237 s each on 16 vCPUs (AMD EPYC).", "r²SCAN optical spectrum in VASP, 3 runs (100 atoms): 652 to 709 s each on 16 vCPUs (AMD EPYC)."]}